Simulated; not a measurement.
{"formula": "Cs2Ag2UTe4", "space_group": "C2/m", "property": "refractive index and optical absorption", "method": {"name": "r²SCAN+rVV10 by independent particles, moved to HSE06's gap, without excitons, local fields, phonons or spin–orbit coupling", "program": "dft", "known_error": "We have no test on magnets, and in our tests on 54 other crystals with direct gaps over 1.2 eV, it missed the refractive index measured below the gap by 3% on average."}, "notes": ["Spin–orbit coupling, which is left out, splits a partly filled f shell, and may change the gap and this spectrum markedly.", "The onsets share the error of HSE06's gap. We have no test on such magnets, and in our tests on four magnetic dioxides of actinides HSE06 missed the measured gap by 0.3 eV on average.", "Coordinates of k are in the reciprocal axes of the conventional cell.", "The remaining notes are on the crystal's structure and ground state.", "A partly filled 5f shell has several states in r²SCAN, and a calculation can end in one that is up to 0.1 eV per atom above the lowest, with another gap and another ranking of the magnetic orders.", "The ground state's moments on uranium are the spins alone, without the orbital moments that spin–orbit coupling brings. The real moments on uranium, and their order, may be quite different, or they may vanish.", "Spin–orbit coupling, which is left out, splits the 5f bands of uranium, and may change the band gap markedly.", "r²SCAN+rVV10 can choose the wrong magnetic order, or give one to a crystal that really has none."], "caution": "Some of these results are doubtful; see the notes after them.", "values": {"refractive_index_at_long_wavelengths": 2.6, "electronic_permittivity": 6.79, "refractive_index_at_589_nm": 3.15, "refractive_index_at_589_nm_by_polarisation": {"nearly perpendicular to the ab plane": 2.75, "at 3° from a": 3.21, "along b": 3.45}, "birefringence_at_long_wavelengths": 0.276, "birefringence_at_589_nm": 0.697, "abbe_number": null, "onset_of_direct_absorption_at_1_per_μm_eV": 1.66, "onset_above_band_gap_eV": 0.46, "onset_of_direct_absorption_at_10_per_μm_eV": 2.15, "direct_absorption_at_589_nm_per_μm": 7.5, "efficiency_of_an_ideal_solar_cell_0.5_μm_thick_by_direct_absorption_percent": 20.3}, "structure": {"cell": {"a": 16.43, "b": 4.544, "c": 8.929, "beta": 108.72}, "sites": [["Cs", "4i", 0.134, 0, 0.5682], ["Ag", "4i", 0.3171, 0, 0.0155], ["U", "2a", 0, 0, 0], ["Te", "4i", 0.1924, 0, 0.1816], ["Te", "4i", 0.4858, 0, 0.2289]], "relaxed_in": "r²SCAN+rVV10", "starting_structure": "a calculated one from the Alexandria database"}, "ground_state": {"method": "r²SCAN+rVV10", "program": "dft", "energy_above_hull_meV_per_atom": 0, "magnetic_order": "ferromagnetic", "kind_of_order_is_decided_in_this_method": false}, "notes_on_the_results": {"notes": ["Every transition is moved up by 0.83 eV, which makes the least direct gap 1.37 eV, as in HSE06. The band gap in HSE06 is 1.19 eV, and without phonons nothing is absorbed between the two.", "The transition across r²SCAN+rVV10's least direct gap, at the zone-boundary point k = (1, 0, 0), is forbidden or nearly so: its Kane energy 2|p|²/m is under 0.01 eV. The first transition at that point whose mean Kane energy is 1 eV or more lies 2.29 eV higher.", "Some polarisation reaches 1 per μm at 1.65 eV, and at 2.04 eV all of them do, a spread of 0.40 eV. The first polarisation lies at 6° from a and the last at 6° from c, 84° apart.", "Up to 8 eV, the mean ε₂, smoothed by 0.1 eV, has peaks of 3.4 at 2.3 eV, 7.0 at 4.0 eV and 7.5 at 5.1 eV.", "Light of 589 nm lies above the direct gap, so the index there is the real part of a complex one, which we haven't tested and which can change fast with the wavelength. The mean index doesn't rise from 656 nm to 486, where it is 2.96 and 2.78, so it has no Abbe number.", "Sunlight (AM1.5G) offers 40.3 mA/cm² above the band gap of 1.19 eV, of which a film 500 nm thick on a mirror, with no reflection at its front, absorbs 24.9 by direct transitions. With only the radiative loss of a perfect absorber with that gap, a film's efficiency would be 20.3%. That is as uncertain as the absorption near the edge.", "The shift exceeds the gap that it corrects, so the strength of the absorption near the edge is uncertain. Where that absorption is strong, the index is uncertain too, even at long wavelengths. In a magnet one shift for all transitions is crude, and those within an ion's own shell, which colour many such crystals, are missing. With uranium, spin–orbit coupling could lower the edge by anything from almost nothing to about 1.2 eV, and no value from this spectrum is corrected for that. If p, d or f levels of uranium and Te form a band edge, spin–orbit coupling mixes them, which can brighten a weak or forbidden transition, though not one that parity forbids, and can shrink the spread between polarisations. r²SCAN+rVV10 misplaces the f levels of uranium, so the transitions from or to them are unreliable.", "The remaining notes are on the crystal's structure and ground state.", "The magnetic order is undecided, since the states that were compared may fill their orbitals differently.", "In r²SCAN+rVV10, a gap as narrow as this crystal's is often half the real one, or less."]}, "run_times": {"this_property": ["HSE06 single point with band energies (9 atoms, 30 k-points, bands at 5 k-points, spin-polarised): 10 min on 16 vCPUs (AMD EPYC).", "PBEsol+U single point, 2 runs (9 atoms, 10 k-points, spin-polarised): 13 s to 2.3 min each on 4 vCPUs (AMD EPYC).", "PBEsol+U search for the lowest filling of the orbitals (9 atoms, 10 k-points, spin-polarised, light settings): 3.2 min on 4 vCPUs (AMD EPYC).", "HSE06 single point with band energies, with its SCF unconverged, 2 runs (9 atoms, 30 k-points, bands at 5 k-points, spin-polarised): 92 s to 2.5 min each on 16 vCPUs (AMD EPYC).", "r²SCAN+rVV10 single point with independent-particle optics, 2 runs (9 atoms, 135 k-points, spin-polarised): 5.6 min (1 k-point for the optics, 28 empty bands) and 12 min (67 empty bands, k·p interpolation between the k-points) on 16 vCPUs (AMD EPYC).", "Together these used 9.0 vCPU-hours."]}}